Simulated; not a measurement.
{"formula": "Cs2CuAl3F12", "space_group": "R-3m", "property": "refractive index and optical absorption", "method": {"name": "r²SCAN by independent particles, moved to HSE06's gap, without excitons, local fields, phonons or spin–orbit coupling", "program": "dft", "known_error": "In our tests on 54 crystals with direct gaps over 1.2 eV, it missed the refractive index measured below the gap by 3% on average, while Abbe numbers were about a quarter too high, and absorption near the edge was often only half the measured."}, "notes": ["The onsets share the error of HSE06's gap. In our tests on 80 compounds of Cu or Ag, HSE06 missed the measured gap by 0.35 eV on average, and was usually too narrow.", "The remaining notes are on the crystal's structure and ground state.", "r²SCAN puts Cu's and Ag's filled d levels too high, so such a compound's gap is typically 1 to 2 eV too narrow, and can close."], "caution": "Some of these results are doubtful; see the notes after them.", "structure": {"cell": {"a": 7.012, "c": 18.074}, "sites": [["Cs", "6c", 0, 0, 0.3786], ["Cu", "3a", 0, 0, 0], ["Al", "9d", 0.5, 0, 0.5], ["F", "18h", 0.1251, 0.8749, 0.1733], ["F", "18h", 0.1541, 0.8459, 0.9305]], "relaxed_in": "r²SCAN", "starting_structure": "a calculated one from the Alexandria database"}, "values": {"refractive_index_at_long_wavelengths": 1.45, "electronic_permittivity": 2.09, "refractive_index_at_589_nm": 1.45, "birefringence_at_long_wavelengths": 0.004, "birefringence_at_589_nm": 0.004, "abbe_number": 94, "onset_of_direct_absorption_at_1_per_μm_eV": 5.82, "onset_above_band_gap_eV": 2.02, "onset_of_direct_absorption_at_10_per_μm_eV": 10.18, "direct_absorption_at_589_nm_per_μm": 0, "efficiency_of_an_ideal_solar_cell_0.5_μm_thick_by_direct_absorption_percent": 0.0}, "ground_state": {"method": "r²SCAN", "program": "dft", "energy_above_hull_meV_per_atom": 36, "magnetic_order": "none"}, "notes_on_the_results": {"notes": ["Every transition is moved up by 1.98 eV, which makes the least direct gap 3.81 eV, as in HSE06. That is also its band gap, to within 0.02 eV.", "The transition across r²SCAN's least direct gap, at Γ, is forbidden or nearly so: its Kane energy 2|p|²/m is under 0.01 eV. No transition at that point up to 3.0 eV higher has a mean Kane energy of 1 eV.", "Direct absorption that is under 1 per μm, but can still matter in a thick piece, begins at the least direct gap of 3.81 eV.", "Some polarisation reaches 1 per μm at 5.07 eV, but from 5.16 to 5.81 eV none does, and only at 5.96 eV do they all. By axis, it is first reached at 5.81 eV across c and 5.07 eV along c. In between, the strongest absorption falls back to 0.00 per μm, at 5.71 eV.", "Up to 11 eV, the mean ε₂, smoothed by 0.1 eV, has a peak of 0.21 at 6.9 eV.", "The shift exceeds the gap that it corrects, so the strength of the absorption near the edge is uncertain.", "A weaker band lies below the main absorption, and the onset at 1 per μm may be either's."]}, "run_times": {"this_property": ["HSE06 single point with band energies (18 atoms, 50 k-points, bands at 2 k-points): 31 s on 16 vCPUs (AMD EPYC).", "r²SCAN single point with independent-particle optics (18 atoms, 4×4×4 k-mesh, 120 bands, k·p interpolation between the k-points): 32 s on 4 vCPUs (Intel Xeon).", "r²SCAN single point with independent-particle optics (18 atoms, 4×4×4 k-mesh, 1 k-point for the optics, 27 empty bands): 19 s on 4 vCPUs (Intel Xeon).", "Together these used 12 vCPU-minutes."]}}